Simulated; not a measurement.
{"formula": "Hf", "space_group": "P6_3/mmc", "property": "electron–phonon coupling and superconductivity", "method": {"name": "Harmonic phonons and their coupling to the electrons by linear response in r²SCAN, without spin–orbit coupling, and then the isotropic Eliashberg equations, with an assumed μ* of 0.13, the conventional value (arXiv:cond-mat/9604124), which we take at the phonons' root mean square energy", "program": "dft", "known_error": "In our tests on 39 superconductors it gave 0.3 to 5.5 times the measured transition temperature, and typically 1.3 times, on 20 its λ was typically 1.5 times the value inferred from experiment, and a few metals that hardly superconduct, or don't, got transitions of up to 12 K."}, "notes": ["The mesh of phonons stands for a supercell 13 Å wide. The electrons' smearing of 0.4 eV, with which the phonons were calculated, can hide a weak charge-density wave. For the sums over the Fermi surface, the phonons and their coupling were interpolated onto a much denser mesh.", "Our own script gets the gap at 0 K, which is Δ and not 2Δ, from the isotropic transition by Mitrović's fit, the coherence length from that gap, and the penetration depth from λ and the plasma energy, as means over directions for a crystal without defects.", "The remaining notes are on the crystal's structure and ground state.", "A crystal with this formula and space group has been made, but this one began from another, predicted structure, and needn't have the same arrangement of atoms."], "caution": "Some of these results are doubtful; see the notes after them.", "values": {"electron_phonon_coupling_lambda": 0.8, "three_lowest_branches_share_of_lambda_percent": 28, "most_strongly_coupled_share_of_the_zone_that_gives_half_of_lambda_percent": 44, "superconducting_temperature_K": 4.5, "superconducting_temperature_at_other_mu_star_K": {"0.10": 5.7, "0.16": 3.4}, "superconducting_temperature_anisotropic_K": 4.7, "superconducting_temperature_by_mcmillans_formula_K": 4.6, "superconducting_temperature_by_allen_and_dynes_formula_K": 4.8, "superconducting_gap_meV": 0.71, "gap_spread_percent": 49, "london_penetration_depth_nm": 60, "coherence_length_nm": 64, "sommerfeld_coefficient_with_phonon_enhancement_mJ_per_K2_per_mol_of_formula_units": 4.8, "states_of_both_spins_at_fermi_level_per_eV_per_atom": 1.12, "plasma_energy_eV": 4.4, "root_mean_square_fermi_speed_1e6_m_per_s": 0.39, "coupling_weighted_logarithmic_mean_phonon_energy_meV": 10, "coupling_weighted_root_mean_square_phonon_energy_meV": 11, "lambda_times_mean_square_phonon_energy_meV2": 100, "phonon_energy_below_which_half_of_lambda_lies_meV": 12, "highest_phonon_energy_meV": 16}, "measured": ["Measured on Hf (α, A3, P63/mmc): Sommerfeld coefficient 2.21 mJ/(K²·mol of atoms).", "Measured on Hf (phase not stated): Sommerfeld coefficient 2.15 mJ/(K²·mol of atoms) (normal state, high-purity sample, low-temperature calorimetry).", "Measured on Hf (hex, P63/mmc): Sommerfeld coefficient 2.16 mJ/(K²·mol of atoms).", "Measured on Hf (hcp, P63/mmc): electron–phonon coupling constant 0.41 (by McMillan's formula, from Tc and Debye temperature with mu* = 0.17).", "Measured on Hf (hexagonal, P63/mmc): superconducting temperature 0.13 K.", "Measured on Hf (hcp, P63/mmc): superconducting temperature 0.128 K."], "structure": {"cell": {"a": 3.184, "c": 15.374}, "sites": [["Hf", "2b", 0, 0, 0.25], ["Hf", "4f", "1/3", "2/3", 0.083]], "relaxed_in": "r²SCAN", "starting_structure": "a calculated one from the Alexandria database"}, "ground_state": {"method": "r²SCAN", "program": "dft", "energy_above_hull_meV_per_atom": 65, "magnetic_order": "none"}, "notes_on_the_results": {"notes": ["The anisotropic transition temperature is from equations that let the gap vary over the Fermi surface, and follow the density of states away from the Fermi level. At a quarter of that temperature, the middle 90% of the states at the Fermi level have gaps of 0.52 to 0.88 meV, a spread of 49% of their mean.", "With an eighth of the points on the mesh for the Fermi surface, λ comes out within 1%, and the transition within 0.1 K. The full mesh's density of states is within 3% of the converged one. The phonons' own mesh wasn't refined. At q = (0, 0, 0.5) and q = (0.5, 0, 0.5) in the reciprocal axes of the cell that is given, where a distortion would double the primitive cell, the phonons are merely interpolated, so an instability there could be missed.", "The remaining notes are on the crystal's structure and ground state.", "Another structure of this formula, a measured one (COD 1539076) in space group P6_3/mmc too but with its atoms arranged differently, lies 65 meV per atom below the crystal."]}, "run_times": {"this_property": ["r²SCAN single point, 2 runs (6 atoms): 5 s (98 k-points) and 21 s (1,024 k-points) on 4 vCPUs.", "r²SCAN relaxation (6 atoms, 432 k-points, 3 steps): 14 s on 4 vCPUs (AMD EPYC).", "r²SCAN DFPT electron–phonon coupling with its ground state, Boltzmann resistivity and Eliashberg equations (6 atoms, 432 k-points, 16-point q-mesh, 8,192-point fine k- and q-mesh): 9.2 min on 60 vCPUs (Intel Xeon).", "Together these used 9.3 vCPU-hours."]}}